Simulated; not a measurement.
{"material": "V₅Si₃ on InAlP₂(110)", "family": "metallic compounds on III–V and II–VI semiconductors", "design": {"semiconductor": "InAlP2", "face": "(110)", "contact": "V5Si3"}, "name": "V₅Si₃ on InAlP₂(110)", "semiconductor": "InAlP2", "semiconductor_face": "(110)", "contact": "V5Si3", "contact_structure": "relaxed from COD 1539602", "contact_space_group": "I4/mcm", "spin": "none, so any magnetic order is left out", "terminating_element": null, "segregated_element": null, "method": "Periodic cells of alternating semiconductor and contact, each with two interfaces and its own orientation of the contact, which takes the strain. The learned potential PET-MAD chose each cell's endings and arrangement. Our DFT code then relaxed all but the semiconductor's middle in r²SCAN (PAW, 480 eV). A barrier joins r²SCAN's Fermi level to the bulk's HSE06 band edges through the electrostatic potential in that middle, with spin–orbit coupling in the valence edge. It and the interface energy are means of the cell's two interfaces. The interface energy is against the bulk semiconductor and the strained contact, whose strain energy is the learned potential's, at the chemical potentials given, which are in the middle of any range that is left free, and against the pure element for any added atoms. That with no reservoir has each cell at the potentials that favour it least, of those that the two crystals allow with the difference between the two mixed elements held as given. A relaxation has settled once its forces are under 0.12 eV/Å and the next step promises under 0.03 eV, or once they are under 0.35 eV/Å and two steps have gained under 0.03 eV.", "check_against_measurements": {"summary": "This method failed its comparison with measurements on such contacts. Against 47 published barriers of cleanly laid contacts on III–V crystals, nearly all pure metals and two on an antimony-covered face, it was 0.30 eV off (root mean square), and 0.19 eV too low on average. The difference between two contacts on one crystal was 0.22 eV off, which is worse than the 0.17 eV of predicting none, though the difference between two semiconductors under one metal did beat that. These compounds, the ordered alloys and interface energies are unchecked. So these values are this method's, and aren't known to be a real contact's.", "properties": {}}, "notes": ["with one cell, the barrier is that of the arrangement found, and another search could give a different one", "every interface is clean and at 0 K; the search lets the outer 3 to 4 Å of each crystal mix, which for a reactive metal can take up most or all of the contact, as that may be only 11 Å thick", "the search is short and can miss the lowest arrangement, and the barriers have no image lowering or band bending", "the k-mesh is shifted to leave out the zone's centre, so states at a band's very edge aren't sampled; a negative barrier means that the Fermi level lies in the band, and its size is rough", "VASP supplied the band edges' small steps from the k-mesh to the true extrema, and the spin–orbit shift", "the two mixed elements' chemical potentials differ as the energies of formation of InP and AlP do, or as nearly as the contact allows", "InAlP₂ is an ordered crystal, which stands for the alloy with equal parts"], "caution": "Some of these results are doubtful; see the notes after them.", "electron_barrier_eV": 1.15, "hole_barrier_eV": 1.09, "hse06_band_gap_eV": 2.23, "interface_energy_J_per_m2": 1.37, "interface_energy_with_no_reservoir_J_per_m2": 1.75, "values_are": "means over the cells", "cells_without_a_result": 0, "barrier_standard_error_eV": 0.14, "barrier_standard_error_is": "from the 0.14 eV by which such a contact's cells usually scatter", "chemical_potentials_against_the_elements_eV": {"In": -0.36, "Al": -1.1, "P": -0.36, "V": -0.5, "Si": -0.83}, "cells": [{"contact_face": "(110)", "contact_strains_percent": [-0.8, -1.2], "area_angstrom2": 91.3, "formula": "Al23In25P52Si47V84", "electron_barrier_eV": 1.15, "hole_barrier_eV": 1.09, "interface_energy_J_per_m2": 1.37, "rough_electron_barriers_at_the_semiconductors_upper_and_lower_faces_from_the_field_in_its_middle_eV": [1.25, 1.04], "depth_of_the_deepest_atom_whose_bonding_differs_from_the_bulks_angstrom": 3.7, "k_mesh": [4, 2, 1], "largest_force_eV_per_angstrom": 0.054, "relaxation_settled": true, "thickest_mixed_layer_angstrom": 0.9, "contact_atoms": 131, "contact_atoms_over_3.6_angstrom_from_the_semiconductors": 92, "structure_from_the_learned_potential": {"lattice_angstrom": [[4.012, 5.692, 0.0], [-12.035, 5.692, 0.0], [-0.608, 3.024, 42.945]], "species": ["Si", "Si", "Si", "V", "V", "V", "V", "V", "V", "Si", "Si", "Si", "Si", "Si", "Si", "V", "V", "Si", "V", "V", "V", "V", "Si", "Si", "V", "V", "V", "V", "V", "V", "P", "P", "P", "P", "P", "In", "In", "In", "In", "Al", "P", "P", "Al", "P", "Al", "Al", "P", "In", "In", "P", "In", "In", "P", "P", "P", "Al", "P", "Al", "P", "Al", "P", "Al", "P", "In", "In", "In", "In", "P", "P", "P", "P", "Al", "P", "Al", "P", "Al", "P", "Al", "P", "In", "In", "In", "In", "P", "P", "P", "P", "Al", "P", "Al", "P", "Al", "P", "Al", "P", "In", "In", "In", "In", "P", "P", "P", "P", "Al", "P", "Al", "P", "Al", "P", "Al", "P", "P", "P", "P", "In", "P", "In", "In", "In", "Al", "Al", "In", "Al", "P", "P", "P", "P", "P", "P", "V", "V", "V", "V", "V", "V", "Si", "P", "Si", "V", "V", "V", "V", "V", "V", "Si", "Si", "Si", "Si", "Si", "Si", "V", "V", "V", "V", "V", "V", "Si", "Si", "Si", "V", "V", "V", "V", "V", "V", "Si", "Si", "Si", "V", "V", "V", "Si", "Si", "Si", "V", "V", "V", "V", "V", "V", "V", "V", "V", "Si", "Si", "Si", "V", "V", "V", "V", "V", "V", "Si", "Si", "Si", "Si", "Si", "Si", "V", "V", "V", "V", "V", "V", "Si", "Si", "Si", "V", "V", "V", "V", "V", "V", "Si", "Si", "Si", "V", "V", "V", "Si", "Si", "Si", "V", "V", "V", "V", "V", "V", "V", "V", "V"], "cartesian_positions_angstrom": [[-10.857, 6.857, -16.83], [-1.569, 4.966, -16.799], [-4.199, 8.812, -16.727], [-6.602, 9.924, -16.72], [-8.472, 5.772, -16.694], [0.874, 3.835, -16.646], [-1.788, 7.64, -16.613], [-3.945, 6.126, -16.61], [-1.221, 2.346, -16.629], [1.819, 5.942, -15.751], [-8.858, 9.772, -15.716], [-6.24, 5.884, -15.657], [-3.494, 2.141, -15.67], [-7.518, 7.866, -15.666], [-4.825, 4.028, -15.608], [-0.461, 5.702, -14.779], [-9.873, 7.756, -14.773], [-5.254, 10.238, -14.731], [0.046, 0.513, -14.724], [-5.161, 7.829, -14.638], [-7.001, 3.719, -14.557], [-2.566, 4.19, -14.568], [-2.753, 6.725, -14.44], [-0.198, 3.102, -14.375], [-7.795, 6.333, -13.83], [-7.444, 9.518, -13.769], [1.723, 4.58, -13.753], [-2.073, 1.614, -13.691], [-4.902, 5.453, -13.605], [-4.734, 2.492, -13.623], [-10.106, 5.904, -13.208], [0.198, 6.167, -12.622], [3.408, 5.506, -12.445], [-6.9, 4.891, -12.254], [-3.588, 4.061, -12.196], [-3.31, 7.978, -12.14], [-6.222, 7.862, -12.04], [-9.363, 8.314, -12.039], [-0.973, 3.557, -11.656], [-0.01, 5.878, -10.179], [-1.999, 1.536, -10.061], [-2.145, 6.986, -10.085], [3.948, 5.917, -10.088], [-9.907, 6.937, -9.996], [-3.945, 5.433, -10.068], [-7.867, 5.597, -10.019], [-5.896, 6.84, -9.794], [-2.048, 8.495, -8.042], [-10.035, 8.582, -8.028], [-8.029, 10.147, -8.123], [-1.956, 2.891, -7.972], [-6.048, 8.578, -7.984], [0.014, 4.507, -8.095], [-8.03, 4.363, -8.004], [-4.024, 4.314, -7.98], [-8.024, 5.692, -6.018], [-6.018, 6.986, -6.018], [-4.012, 5.692, -6.018], [-2.006, 6.986, -6.018], [-12.035, 5.692, -6.018], [-10.03, 6.986, -6.018], [0.0, 5.692, -6.018], [-2.006, 1.294, -6.018], [-6.018, 8.538, -4.012], [-6.018, 2.846, -4.012], [2.006, 2.846, -4.012], [-2.006, 2.846, -4.012], [-8.024, 4.398, -4.012], [-4.012, 4.398, -4.012], [-8.024, 10.09, -4.012], [0.0, 4.398, -4.012], [-8.024, 5.692, -2.006], [-6.018, 6.986, -2.006], [-4.012, 5.692, -2.006], [-2.006, 6.986, -2.006], [-12.035, 5.692, -2.006], [-10.03, 6.986, -2.006], [0.0, 5.692, -2.006], [-2.006, 1.294, -2.006], [-6.018, 8.538, 0.0], [-6.018, 2.846, 0.0], [2.006, 2.846, 0.0], [-2.006, 2.846, 0.0], [-8.024, 4.398, 0.0], [-4.012, 4.398, 0.0], [-8.024, 10.09, 0.0], [0.0, 4.398, 0.0], [-8.024, 5.692, 2.006], [-6.018, 6.986, 2.006], [-4.012, 5.692, 2.006], [-2.006, 6.986, 2.006], [-12.035, 5.692, 2.006], [-10.03, 6.986, 2.006], [0.0, 5.692, 2.006], [-2.006, 1.294, 2.006], [-6.018, 8.538, 4.012], [-6.018, 2.846, 4.012], [2.006, 2.846, 4.012], [-2.006, 2.846, 4.012], [-8.024, 4.398, 4.012], [-4.012, 4.398, 4.012], [-8.024, 10.09, 4.012], [0.0, 4.398, 4.012], [-8.024, 5.692, 6.018], [-6.018, 6.986, 6.018], [-4.012, 5.692, 6.018], [-2.006, 6.986, 6.018], [-12.035, 5.692, 6.018], [-10.03, 6.986, 6.018], [0.0, 5.692, 6.018], [-2.006, 1.294, 6.018], [-8.119, 9.793, 7.666], [-4.185, 4.347, 7.912], [-0.022, 4.14, 7.866], [-5.89, 8.629, 8.026], [-8.018, 4.597, 8.101], [-2.204, 2.797, 8.132], [-2.24, 8.378, 8.23], [-10.093, 8.167, 8.349], [-3.647, 6.144, 9.395], [3.592, 5.192, 9.607], [0.316, 5.085, 10.159], [-8.071, 4.986, 10.532], [-3.122, 1.901, 10.657], [0.343, 1.314, 10.778], [-5.253, 8.509, 10.696], [-5.714, 5.403, 10.813], [-8.541, 8.969, 10.925], [-2.381, 4.952, 10.952], [2.483, 5.639, 11.911], [-6.782, 10.38, 11.92], [-1.375, 2.832, 11.954], [-6.868, 7.426, 11.962], [-4.182, 3.692, 12.004], [-4.045, 6.625, 12.018], [-8.877, 6.128, 12.659], [-2.111, 8.009, 12.702], [0.588, 4.189, 12.74], [-4.496, 9.114, 12.967], [-6.417, 4.91, 13.037], [0.255, 6.913, 13.025], [0.841, 1.559, 13.055], [-9.136, 8.727, 13.109], [-1.82, 5.428, 13.135], [-8.151, 10.844, 13.944], [-6.802, 8.947, 13.941], [-1.458, 1.371, 13.957], [-2.767, 3.281, 13.977], [-5.479, 7.042, 13.974], [-4.129, 5.157, 14.001], [-5.086, 3.046, 14.891], [-3.168, 7.274, 14.898], [-7.765, 6.85, 14.918], [-9.876, 5.349, 14.92], [1.612, 4.974, 14.942], [-0.499, 3.462, 14.949], [-7.506, 4.214, 15.111], [-10.163, 7.992, 15.168], [-0.744, 6.115, 15.169], [-8.264, 9.338, 15.944], [-2.897, 1.769, 15.958], [-5.609, 5.536, 15.952], [-5.356, 8.563, 15.939], [-0.006, 0.965, 15.946], [-2.654, 4.783, 15.968], [-6.578, 10.538, 17.273], [-1.217, 2.954, 17.287], [-3.906, 6.748, 17.262], [-9.482, 7.047, 17.323], [-0.116, 5.161, 17.331], [-2.803, 8.957, 17.296], [-7.039, 7.362, 17.271], [2.329, 5.467, 17.284], [-4.368, 3.574, 17.265], [-8.142, 5.151, 17.303], [1.225, 3.263, 17.324], [-1.458, 7.062, 17.32], [-5.347, 8.566, 18.623], [0.011, 0.981, 18.627], [-2.675, 4.778, 18.626], [-8.266, 9.337, 18.628], [-2.923, 1.756, 18.628], [-5.593, 5.545, 18.626], [-10.144, 8.004, 19.517], [-0.794, 6.111, 19.522], [-7.474, 4.206, 19.513], [-9.879, 5.345, 19.61], [-0.522, 3.452, 19.613], [-3.202, 7.246, 19.603], [-7.738, 6.866, 19.61], [1.624, 4.974, 19.613], [-5.067, 3.078, 19.608], [-8.14, 10.854, 20.617], [-2.796, 3.267, 20.618], [-5.469, 7.058, 20.62], [-6.805, 8.954, 20.621], [-1.457, 1.368, 20.616], [-4.135, 5.163, 20.622], [-9.073, 8.769, 21.63], [0.281, 6.877, 21.629], [-6.405, 4.975, 21.637], [0.819, 1.554, 21.621], [-1.87, 5.35, 21.637], [-4.539, 9.142, 21.64], [-8.806, 6.106, 21.743], [0.542, 4.217, 21.726], [-2.135, 8.007, 21.731], [2.424, 5.549, 22.601], [-4.262, 3.65, 22.614], [-6.925, 7.44, 22.621], [-6.674, 10.467, 22.611], [-1.337, 2.88, 22.605], [-4.017, 6.672, 22.624], [0.116, 1.047, 23.928], [-2.574, 4.853, 23.972], [-5.25, 8.652, 23.976], [1.224, 3.263, 23.919], [-1.471, 7.063, 23.946], [-8.158, 5.17, 23.986], [-8.356, 9.268, 23.947], [-3.034, 1.681, 23.956], [-5.709, 5.464, 23.971], [-9.464, 7.051, 23.963], [-0.121, 5.16, 23.934], [-2.802, 8.952, 23.945], [-6.666, 10.469, 25.298], [-1.323, 2.891, 25.249], [-4.034, 6.67, 25.299], [2.434, 5.55, 25.272], [-4.298, 3.649, 25.278], [-6.914, 7.426, 25.311]]}, "structure_relaxed_in_r2scan": {"lattice_angstrom": [[4.012, 5.692, 0.0], [-12.035, 5.692, 0.0], [-0.577, 3.02, 42.963]], "species": ["Si", "Si", "Si", "V", "V", "V", "V", "V", "V", "Si", "Si", "Si", "Si", "Si", "Si", "V", "V", "Si", "V", "V", "V", "V", "Si", "Si", "V", "V", "V", "V", "V", "V", "P", "P", "P", "P", "P", "In", "In", "In", "In", "Al", "P", "P", "Al", "P", "Al", "Al", "P", "In", "In", "P", "In", "In", "P", "P", "P", "Al", "P", "Al", "P", "Al", "P", "Al", "P", "In", "In", "In", "In", "P", "P", "P", "P", "Al", "P", "Al", "P", "Al", "P", "Al", "P", "In", "In", "In", "In", "P", "P", "P", "P", "Al", "P", "Al", "P", "Al", "P", "Al", "P", "In", "In", "In", "In", "P", "P", "P", "P", "Al", "P", "Al", "P", "Al", "P", "Al", "P", "P", "P", "P", "In", "P", "In", "In", "In", "Al", "Al", "In", "Al", "P", "P", "P", "P", "P", "P", "V", "V", "V", "V", "V", "V", "Si", "P", "Si", "V", "V", "V", "V", "V", "V", "Si", "Si", "Si", "Si", "Si", "Si", "V", "V", "V", "V", "V", "V", "Si", "Si", "Si", "V", "V", "V", "V", "V", "V", "Si", "Si", "Si", "V", "V", "V", "Si", "Si", "Si", "V", "V", "V", "V", "V", "V", "V", "V", "V", "Si", "Si", "Si", "V", "V", "V", "V", "V", "V", "Si", "Si", "Si", "Si", "Si", "Si", "V", "V", "V", "V", "V", "V", "Si", "Si", "Si", "V", "V", "V", "V", "V", "V", "Si", "Si", "Si", "V", "V", "V", "Si", "Si", "Si", "V", "V", "V", "V", "V", "V", "V", "V", "V"], "cartesian_positions_angstrom": [[-10.897, 6.808, -16.852], [-1.622, 4.93, -16.793], [-4.244, 8.771, -16.752], [-6.645, 9.868, -16.724], [-8.51, 5.705, -16.692], [0.838, 3.764, -16.656], [-1.821, 7.601, -16.623], [-4.02, 6.096, -16.613], [-1.28, 2.32, -16.655], [1.776, 5.894, -15.796], [-8.896, 9.73, -15.757], [-6.291, 5.836, -15.667], [-3.534, 2.092, -15.657], [-7.588, 7.8, -15.691], [-4.872, 3.977, -15.63], [-0.482, 5.644, -14.764], [-9.924, 7.733, -14.791], [-5.311, 10.196, -14.712], [0.005, 0.473, -14.775], [-5.242, 7.796, -14.666], [-7.038, 3.689, -14.559], [-2.633, 4.131, -14.534], [-2.789, 6.684, -14.477], [-0.232, 3.052, -14.388], [-7.851, 6.301, -13.817], [-7.524, 9.399, -13.81], [1.75, 4.546, -13.81], [-2.085, 1.471, -13.702], [-4.953, 5.421, -13.649], [-4.803, 2.474, -13.638], [-10.198, 5.882, -13.211], [0.117, 6.11, -12.604], [3.44, 5.518, -12.433], [-6.944, 4.864, -12.252], [-3.716, 4.097, -12.135], [-3.359, 7.917, -12.165], [-6.256, 7.86, -12.027], [-9.5, 8.329, -12.02], [-1.12, 3.594, -11.713], [-0.031, 5.919, -10.177], [-1.993, 1.54, -10.062], [-2.19, 6.975, -10.084], [3.963, 5.917, -10.079], [-9.899, 6.918, -9.984], [-3.959, 5.41, -10.006], [-7.868, 5.593, -10.005], [-5.894, 6.822, -9.788], [-2.064, 8.482, -8.04], [-10.028, 8.578, -8.025], [-8.028, 10.149, -8.124], [-1.943, 2.899, -7.961], [-6.049, 8.569, -7.986], [0.025, 4.512, -8.112], [-8.035, 4.358, -7.994], [-4.035, 4.289, -7.942], [-8.024, 5.692, -6.018], [-6.018, 6.986, -6.018], [-4.012, 5.692, -6.018], [-2.006, 6.986, -6.018], [-12.035, 5.692, -6.018], [-10.03, 6.986, -6.018], [0.0, 5.692, -6.018], [-2.006, 1.294, -6.018], [-6.018, 8.538, -4.012], [-6.018, 2.846, -4.012], [2.006, 2.846, -4.012], [-2.006, 2.846, -4.012], [-8.024, 4.398, -4.012], [-4.012, 4.398, -4.012], [-8.024, 10.09, -4.012], [0.0, 4.398, -4.012], [-8.024, 5.692, -2.006], [-6.018, 6.986, -2.006], [-4.012, 5.692, -2.006], [-2.006, 6.986, -2.006], [-12.035, 5.692, -2.006], [-10.03, 6.986, -2.006], [0.0, 5.692, -2.006], [-2.006, 1.294, -2.006], [-6.018, 8.538, 0.0], [-6.018, 2.846, 0.0], [2.006, 2.846, 0.0], [-2.006, 2.846, 0.0], [-8.024, 4.398, 0.0], [-4.012, 4.398, 0.0], [-8.024, 10.09, 0.0], [0.0, 4.398, 0.0], [-8.024, 5.692, 2.006], [-6.018, 6.986, 2.006], [-4.012, 5.692, 2.006], [-2.006, 6.986, 2.006], [-12.035, 5.692, 2.006], [-10.03, 6.986, 2.006], [0.0, 5.692, 2.006], [-2.006, 1.294, 2.006], [-6.018, 8.538, 4.012], [-6.018, 2.846, 4.012], [2.006, 2.846, 4.012], [-2.006, 2.846, 4.012], [-8.024, 4.398, 4.012], [-4.012, 4.398, 4.012], [-8.024, 10.09, 4.012], [0.0, 4.398, 4.012], [-8.024, 5.692, 6.018], [-6.018, 6.986, 6.018], [-4.012, 5.692, 6.018], [-2.006, 6.986, 6.018], [-12.035, 5.692, 6.018], [-10.03, 6.986, 6.018], [0.0, 5.692, 6.018], [-2.006, 1.294, 6.018], [-8.114, 9.765, 7.643], [-4.193, 4.406, 7.961], [-0.026, 4.184, 7.925], [-5.884, 8.609, 8.005], [-8.029, 4.59, 8.081], [-2.214, 2.83, 8.111], [-2.22, 8.386, 8.236], [-10.128, 8.21, 8.348], [-3.668, 6.264, 9.411], [3.884, 5.086, 9.639], [0.11, 5.136, 10.256], [-8.168, 4.999, 10.484], [-3.125, 1.885, 10.593], [0.348, 1.289, 10.785], [-5.192, 8.413, 10.684], [-5.817, 5.352, 10.842], [-8.698, 8.927, 10.921], [-2.45, 4.967, 10.956], [2.488, 5.605, 11.923], [-6.792, 10.31, 11.932], [-1.403, 2.788, 11.97], [-6.91, 7.404, 11.942], [-4.192, 3.652, 12.014], [-4.113, 6.551, 12.024], [-8.89, 6.068, 12.667], [-2.141, 7.958, 12.806], [0.582, 4.134, 12.743], [-4.541, 9.062, 13.025], [-6.439, 4.838, 13.085], [0.26, 6.85, 13.045], [0.826, 1.508, 13.072], [-9.15, 8.686, 13.138], [-1.847, 5.38, 13.146], [-8.169, 10.798, 13.949], [-6.837, 8.889, 13.957], [-1.466, 1.33, 13.961], [-2.789, 3.233, 13.98], [-5.521, 6.982, 13.976], [-4.153, 5.104, 14.016], [-5.082, 2.993, 14.927], [-3.224, 7.231, 14.928], [-7.784, 6.791, 14.931], [-9.902, 5.304, 14.93], [1.596, 4.927, 14.946], [-0.525, 3.42, 14.953], [-7.527, 4.167, 15.151], [-10.186, 7.95, 15.19], [-0.767, 6.066, 15.179], [-8.282, 9.3, 15.94], [-2.915, 1.726, 15.942], [-5.622, 5.495, 15.959], [-5.382, 8.505, 15.936], [-0.031, 0.911, 15.937], [-2.677, 4.728, 15.96], [-6.599, 10.488, 17.282], [-1.241, 2.904, 17.295], [-3.926, 6.697, 17.28], [-9.512, 7.005, 17.338], [-0.142, 5.117, 17.344], [-2.825, 8.908, 17.326], [-7.061, 7.32, 17.287], [2.309, 5.426, 17.289], [-4.38, 3.531, 17.281], [-8.16, 5.107, 17.332], [1.209, 3.218, 17.34], [-1.471, 7.012, 17.336], [-5.359, 8.516, 18.648], [-0.001, 0.931, 18.646], [-2.682, 4.731, 18.652], [-8.296, 9.296, 18.645], [-2.948, 1.71, 18.649], [-5.624, 5.497, 18.649], [-10.166, 7.962, 19.533], [-0.809, 6.066, 19.537], [-7.496, 4.159, 19.534], [-9.915, 5.303, 19.622], [-0.557, 3.41, 19.622], [-3.236, 7.201, 19.621], [-7.744, 6.814, 19.626], [1.615, 4.924, 19.621], [-5.074, 3.03, 19.621], [-8.161, 10.805, 20.63], [-2.816, 3.219, 20.633], [-5.49, 7.011, 20.64], [-6.825, 8.908, 20.623], [-1.477, 1.32, 20.621], [-4.155, 5.115, 20.629], [-9.078, 8.715, 21.642], [0.272, 6.827, 21.639], [-6.412, 4.923, 21.655], [0.788, 1.508, 21.63], [-1.902, 5.31, 21.646], [-4.57, 9.098, 21.652], [-8.823, 6.057, 21.753], [0.525, 4.169, 21.729], [-2.152, 7.965, 21.747], [2.402, 5.501, 22.598], [-4.288, 3.609, 22.61], [-6.954, 7.402, 22.623], [-6.688, 10.416, 22.605], [-1.35, 2.83, 22.602], [-4.022, 6.622, 22.624], [0.098, 0.995, 23.937], [-2.599, 4.802, 23.981], [-5.262, 8.592, 23.989], [1.203, 3.215, 23.916], [-1.497, 7.018, 23.957], [-8.176, 5.119, 23.977], [-8.368, 9.227, 23.963], [-3.056, 1.637, 23.962], [-5.718, 5.428, 23.988], [-9.482, 7.01, 23.961], [-0.137, 5.111, 23.933], [-2.81, 8.913, 23.96], [-6.674, 10.416, 25.327], [-1.332, 2.834, 25.253], [-4.04, 6.618, 25.33], [2.411, 5.503, 25.277], [-4.322, 3.61, 25.312], [-6.935, 7.388, 25.329]]}}], "notes_on_the_results": {"notes": ["in cell 1 the two interfaces together are rich in the semiconductor's anions, as the search could choose among a face's endings and add atoms; a real contact with fewer to draw on could have another barrier", "the search could add or remove atoms at the chemical potentials given, as if from a reservoir, and the interface energy includes what that gained; had the two crystals been their only source, with pure elements left over or the alloy's proportions shifted, the same cells would give 1.75 J/m², or less if those elements reacted in turn"]}, "run_times": ["structure search with the learned potential PET-MAD, 2 runs (200 to 231 atoms): 1,365 to 1,484 s each on 16 vCPUs (AMD EPYC).", "r²SCAN relaxation in our DFT code (231 atoms): 824 s on 16 vCPUs (Intel Xeon).", "r²SCAN single point in our DFT code (231 atoms): 246 s on 60 vCPUs (AMD EPYC)."]}